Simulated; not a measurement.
{"material": "amorphous Si₀.₉Hf₀.₁O₂ on 4H-SiC", "family": "amorphous insulators on GaN and silicon carbide", "design": {"channel": "4H-SiC", "host": "Si", "guest": "Hf", "share": 0.1, "nitrogen": 0}, "what": "one periodic stack of amorphous Si₀.₉Hf₀.₁O₂ and 4H-SiC(0001), with two interfaces", "formula": "Hf4C120H24O84Si152", "method": "Quenched from the melt with the learned potential PET-MAD, and partly relaxed in r²SCAN with the channel's inner planes held. The barriers use this stack's line-up, HSE06 edges for the channel, and dielectric-dependent PBE0 edges for the vibrating glass. The channel is two mirrored halves, whose backs are capped with hydrogen and face each other across a gap.", "check_against_measurements": {"summary": "Barriers for holes were compared with 18 photoemission values from three groups, mostly of simple oxides on GaN. A change of insulator within one group's values was 0.63 eV off, against 1.03 eV for predicting no change, but among the metal oxides alone it was hardly better than predicting no change. Barriers for electrons failed the same check (1.6 eV off, no better than no change), and oxynitrides, the interface's own dipole and the other properties are unchecked.", "properties": {"barrier for holes": {"bar": "missed, with an error in a change of 0.63 eV, where 0.5 was allowed and predicting no change gives 1.03", "least_change_taken_as_resolved": "0.65 eV"}}, "failed": {"barrier for electrons": "an error in a change of 1.63 eV, against a bar of 0.50 and 1.60 for predicting no change"}}, "known_limit": "Against 12 measured cases on GaN and SiC, ten of this method's conduction edges were within about 0.8 eV, as often high as low. MgO's was about 3 eV too low, and that of an oxide of Al and Ti 1.5 eV too high. So a change in the barrier for electrons between insulators was no better than predicting none.", "caveats": ["By our own rule, a cell is partly crystallised if its cations' strongest Bragg peak is over half a perfect crystal's. Glassy ones have 0.15 to 0.4 of it, and some lie between.", "The hybrid's gaps of these glasses can miss those of real films by about 2 eV either way. Silica's is 9.9 eV against a measured 8.9 (Afanas'ev and Stesmans, 2000), and MgO's barriers on GaN are 2.3 eV for holes and 0.1 for electrons, against a measured 1.2 and 2.8 (Supardan and colleagues, 2019)."], "against_photoemission": "This very pair wasn't compared. In the check's SiO₂ on 4H-SiC, the insulator's conduction edge over the channel's valence edge is 0.13 eV above one group's measured value, and the barrier for holes is 0.88 eV above one group's measured value. This design may miss by another amount.", "quench_ps": 13.8, "partly_crystallised": false, "strongest_bragg_peak_of_the_cations": 0.241, "barriers_ev": {"electrons": 2.873, "holes": 3.122}, "r2scan_gap_at_one_k_point_ev": 2.72, "largest_force_left_ev_angstrom": 0.069, "structure_from_learned_potential": {"lattice_angstrom": [[9.228, 5.328, 0.0], [-9.228, 5.328, 0.0], [0.0, 0.0, 45.97]], "sites_fractional": [["Si", 0.0014, 0.5109, 0.5927], ["Si", 0.1669, 0.8378, 0.594], ["Si", 0.997, 0.0083, 0.5955], ["Si", 0.1668, 0.3347, 0.5957], ["Si", 0.327, 0.6676, 0.5953], ["Si", 0.3316, 0.1671, 0.593], ["Si", 0.4945, 0.496, 0.5986], ["Si", 0.657, 0.84, 0.5986], ["Si", 0.5008, 0.0058, 0.5957], ["Si", 0.6726, 0.34, 0.5965], ["Si", 0.8385, 0.686, 0.6004], ["Si", 0.8342, 0.1822, 0.5965], ["C", 0.1668, 0.6722, 0.5801], ["C", 0.334, 0.0023, 0.5817], ["C", 0.1643, 0.1696, 0.5809], ["C", 0.3336, 0.5028, 0.5831], ["C", 0.4944, 0.8352, 0.5824], ["C", 0.5025, 0.3371, 0.5827], ["C", 0.6636, 0.6711, 0.5869], ["C", 0.8274, 0.0064, 0.5839], ["C", 0.6658, 0.1718, 0.5817], ["C", 0.8341, 0.513, 0.5831], ["C", 0.0003, 0.8416, 0.5828], ["C", 0.0039, 0.3421, 0.5821], ["Si", 0.1668, 0.6673, 0.5401], ["Si", 0.3337, 0.0002, 0.5408], ["Si", 0.1657, 0.1669, 0.5406], ["Si", 0.3337, 0.5004, 0.5416], ["Si", 0.4994, 0.8336, 0.5414], ["Si", 0.5011, 0.3346, 0.5415], ["Si", 0.6662, 0.6671, 0.543], ["Si", 0.8315, 0.001, 0.5421], ["Si", 0.6664, 0.1673, 0.5412], ["Si", 0.833, 0.5032, 0.5417], ["Si", 0.9993, 0.834, 0.5415], ["Si", 0.0009, 0.3344, 0.5411], ["C", 0.1667, 0.5, 0.5278], ["C", 0.3333, 0.8333, 0.5278], ["C", 0.1667, 1.0, 0.5278], ["C", 0.3333, 0.3333, 0.5278], ["C", 0.5, 0.6667, 0.5278], ["C", 0.5, 0.1667, 0.5278], ["C", 0.6667, 0.5, 0.5278], ["C", 0.8333, 0.8333, 0.5278], ["C", 0.6667, 1.0, 0.5278], ["C", 0.8333, 0.3333, 0.5278], ["C", 0.0, 0.6667, 0.5278], ["C", 0.0, 0.1667, 0.5278], ["Si", 0.1667, 0.5, 0.4866], ["Si", 0.3333, 0.8333, 0.4866], ["Si", 0.1667, 1.0, 0.4866], ["Si", 0.3333, 0.3333, 0.4866], ["Si", 0.5, 0.6667, 0.4866], ["Si", 0.5, 0.1667, 0.4866], ["Si", 0.6667, 0.5, 0.4866], ["Si", 0.8333, 0.8333, 0.4866], ["Si", 0.6667, 1.0, 0.4866], ["Si", 0.8333, 0.3333, 0.4866], ["Si", 0.0, 0.6667, 0.4866], ["Si", 0.0, 0.1667, 0.4866], ["C", 0.1667, 0.6667, 0.4729], ["C", 0.3333, 0.0, 0.4729], ["C", 0.1667, 0.1667, 0.4729], ["C", 0.3333, 0.5, 0.4729], ["C", 0.5, 0.8333, 0.4729], ["C", 0.5, 0.3333, 0.4729], ["C", 0.6667, 0.6667, 0.4729], ["C", 0.8333, 0.0, 0.4729], ["C", 0.6667, 0.1667, 0.4729], ["C", 0.8333, 0.5, 0.4729], ["C", 0.0, 0.8333, 0.4729], ["C", 0.0, 0.3333, 0.4729], ["Si", 0.1667, 0.6667, 0.4318], ["Si", 0.3333, 0.0, 0.4318], ["Si", 0.1667, 0.1667, 0.4318], ["Si", 0.3333, 0.5, 0.4318], ["Si", 0.5, 0.8333, 0.4318], ["Si", 0.5, 0.3333, 0.4318], ["Si", 0.6667, 0.6667, 0.4318], ["Si", 0.8333, 0.0, 0.4318], ["Si", 0.6667, 0.1667, 0.4318], ["Si", 0.8333, 0.5, 0.4318], ["Si", 0.0, 0.8333, 0.4318], ["Si", 0.0, 0.3333, 0.4318], ["C", 1.0, 0.5, 0.4182], ["C", 0.1667, 0.8333, 0.4182], ["C", 0.0, 0.0, 0.4182], ["C", 0.1667, 0.3333, 0.4182], ["C", 0.3333, 0.6667, 0.4182], ["C", 0.3333, 0.1667, 0.4182], ["C", 0.5, 0.5, 0.4182], ["C", 0.6667, 0.8333, 0.4182], ["C", 0.5, 1.0, 0.4182], ["C", 0.6667, 0.3333, 0.4182], ["C", 0.8333, 0.6667, 0.4182], ["C", 0.8333, 0.1667, 0.4182], ["Si", 1.0, 0.5, 0.377], ["Si", 0.1667, 0.8333, 0.377], ["Si", 0.0, 0.0, 0.377], ["Si", 0.1667, 0.3333, 0.377], ["Si", 0.3333, 0.6667, 0.377], ["Si", 0.3333, 0.1667, 0.377], ["Si", 0.5, 0.5, 0.377], ["Si", 0.6667, 0.8333, 0.377], ["Si", 0.5, 1.0, 0.377], ["Si", 0.6667, 0.3333, 0.377], ["Si", 0.8333, 0.6667, 0.377], ["Si", 0.8333, 0.1667, 0.377], ["C", 0.1667, 0.6667, 0.3633], ["C", 0.3333, 0.0, 0.3633], ["C", 0.1667, 0.1667, 0.3633], ["C", 0.3333, 0.5, 0.3633], ["C", 0.5, 0.8333, 0.3633], ["C", 0.5, 0.3333, 0.3633], ["C", 0.6667, 0.6667, 0.3633], ["C", 0.8333, 0.0, 0.3633], ["C", 0.6667, 0.1667, 0.3633], ["C", 0.8333, 0.5, 0.3633], ["C", 0.0, 0.8333, 0.3633], ["C", 0.0, 0.3333, 0.3633], ["H", 0.1667, 0.6667, 0.3401], ["H", 0.3333, 0.0, 0.3401], ["H", 0.1667, 0.1667, 0.3401], ["H", 0.3333, 0.5, 0.3401], ["H", 0.5, 0.8333, 0.3401], ["H", 0.5, 0.3333, 0.3401], ["H", 0.6667, 0.6667, 0.3401], ["H", 0.8333, 0.0, 0.3401], ["H", 0.6667, 0.1667, 0.3401], ["H", 0.8333, 0.5, 0.3401], ["H", 0.0, 0.8333, 0.3401], ["H", 0.0, 0.3333, 0.3401], ["Si", 0.9953, 0.498, 0.9992], ["Si", 0.1711, 0.8372, 0.9995], ["Si", 0.008, 0.0058, 0.9991], ["Si", 0.1672, 0.3328, 0.9998], ["Si", 0.3426, 0.6714, 0.9977], ["Si", 0.3407, 0.1663, 0.0019], ["Si", 0.4979, 0.4932, 0.9986], ["Si", 0.6678, 0.8296, 0.0002], ["Si", 0.4999, 0.0005, 0.0029], ["Si", 0.6659, 0.3371, 0.0024], ["Si", 0.8337, 0.6633, 0.9997], ["Si", 0.8228, 0.1638, 0.9978], ["C", 0.1696, 0.6662, 0.011], ["C", 0.3326, 0.9974, 0.0154], ["C", 0.1711, 0.1693, 0.0139], ["C", 0.334, 0.5013, 0.0121], ["C", 0.5027, 0.8328, 0.0142], ["C", 0.5, 0.3349, 0.0156], ["C", 0.666, 0.662, 0.0128], ["C", 0.8354, 0.0012, 0.0116], ["C", 0.6659, 0.1686, 0.0149], ["C", 0.8356, 0.5015, 0.015], ["C", 0.0012, 0.8346, 0.0122], ["C", 0.9965, 0.3301, 0.0115], ["Si", 0.1676, 0.6666, 0.0538], ["Si", 0.3328, 0.9994, 0.0556], ["Si", 0.1674, 0.1673, 0.0549], ["Si", 0.3336, 0.5004, 0.0541], ["Si", 0.5, 0.8324, 0.055], ["Si", 0.4999, 0.3341, 0.0556], ["Si", 0.6663, 0.6652, 0.0544], ["Si", 0.8338, 0.0006, 0.054], ["Si", 0.667, 0.1672, 0.0553], ["Si", 0.8339, 0.5006, 0.0553], ["Si", 0.0002, 0.8337, 0.0542], ["Si", 0.9988, 0.3324, 0.054], ["C", 0.1667, 0.5, 0.0683], ["C", 0.3333, 0.8333, 0.0683], ["C", 0.1667, 1.0, 0.0683], ["C", 0.3333, 0.3333, 0.0683], ["C", 0.5, 0.6667, 0.0683], ["C", 0.5, 0.1667, 0.0683], ["C", 0.6667, 0.5, 0.0683], ["C", 0.8333, 0.8333, 0.0683], ["C", 0.6667, 1.0, 0.0683], ["C", 0.8333, 0.3333, 0.0683], ["C", 0.0, 0.6667, 0.0683], ["C", 0.0, 0.1667, 0.0683], ["Si", 0.1667, 0.5, 0.1095], ["Si", 0.3333, 0.8333, 0.1095], ["Si", 0.1667, 1.0, 0.1095], ["Si", 0.3333, 0.3333, 0.1095], ["Si", 0.5, 0.6667, 0.1095], ["Si", 0.5, 0.1667, 0.1095], ["Si", 0.6667, 0.5, 0.1095], ["Si", 0.8333, 0.8333, 0.1095], ["Si", 0.6667, 1.0, 0.1095], ["Si", 0.8333, 0.3333, 0.1095], ["Si", 0.0, 0.6667, 0.1095], ["Si", 0.0, 0.1667, 0.1095], ["C", 0.1667, 0.6667, 0.1233], ["C", 0.3333, 0.0, 0.1233], ["C", 0.1667, 0.1667, 0.1233], ["C", 0.3333, 0.5, 0.1233], ["C", 0.5, 0.8333, 0.1233], ["C", 0.5, 0.3333, 0.1233], ["C", 0.6667, 0.6667, 0.1233], ["C", 0.8333, 0.0, 0.1233], ["C", 0.6667, 0.1667, 0.1233], ["C", 0.8333, 0.5, 0.1233], ["C", 0.0, 0.8333, 0.1233], ["C", 0.0, 0.3333, 0.1233], ["Si", 0.1667, 0.6667, 0.1643], ["Si", 0.3333, 0.0, 0.1643], ["Si", 0.1667, 0.1667, 0.1643], ["Si", 0.3333, 0.5, 0.1643], ["Si", 0.5, 0.8333, 0.1643], ["Si", 0.5, 0.3333, 0.1643], ["Si", 0.6667, 0.6667, 0.1643], ["Si", 0.8333, 0.0, 0.1643], ["Si", 0.6667, 0.1667, 0.1643], ["Si", 0.8333, 0.5, 0.1643], ["Si", 0.0, 0.8333, 0.1643], ["Si", 0.0, 0.3333, 0.1643], ["C", 1.0, 0.5, 0.1779], ["C", 0.1667, 0.8333, 0.1779], ["C", 0.0, 0.0, 0.1779], ["C", 0.1667, 0.3333, 0.1779], ["C", 0.3333, 0.6667, 0.1779], ["C", 0.3333, 0.1667, 0.1779], ["C", 0.5, 0.5, 0.1779], ["C", 0.6667, 0.8333, 0.1779], ["C", 0.5, 1.0, 0.1779], ["C", 0.6667, 0.3333, 0.1779], ["C", 0.8333, 0.6667, 0.1779], ["C", 0.8333, 0.1667, 0.1779], ["Si", 1.0, 0.5, 0.2191], ["Si", 0.1667, 0.8333, 0.2191], ["Si", 0.0, 0.0, 0.2191], ["Si", 0.1667, 0.3333, 0.2191], ["Si", 0.3333, 0.6667, 0.2191], ["Si", 0.3333, 0.1667, 0.2191], ["Si", 0.5, 0.5, 0.2191], ["Si", 0.6667, 0.8333, 0.2191], ["Si", 0.5, 1.0, 0.2191], ["Si", 0.6667, 0.3333, 0.2191], ["Si", 0.8333, 0.6667, 0.2191], ["Si", 0.8333, 0.1667, 0.2191], ["C", 0.1667, 0.6667, 0.2328], ["C", 0.3333, 0.0, 0.2328], ["C", 0.1667, 0.1667, 0.2328], ["C", 0.3333, 0.5, 0.2328], ["C", 0.5, 0.8333, 0.2328], ["C", 0.5, 0.3333, 0.2328], ["C", 0.6667, 0.6667, 0.2328], ["C", 0.8333, 0.0, 0.2328], ["C", 0.6667, 0.1667, 0.2328], ["C", 0.8333, 0.5, 0.2328], ["C", 0.0, 0.8333, 0.2328], ["C", 0.0, 0.3333, 0.2328], ["H", 0.1667, 0.6667, 0.2561], ["H", 0.3333, 0.0, 0.2561], ["H", 0.1667, 0.1667, 0.2561], ["H", 0.3333, 0.5, 0.2561], ["H", 0.5, 0.8333, 0.2561], ["H", 0.5, 0.3333, 0.2561], ["H", 0.6667, 0.6667, 0.2561], ["H", 0.8333, 0.0, 0.2561], ["H", 0.6667, 0.1667, 0.2561], ["H", 0.8333, 0.5, 0.2561], ["H", 0.0, 0.8333, 0.2561], ["H", 0.0, 0.3333, 0.2561], ["O", 0.7066, 0.3506, 0.6309], ["O", 0.8694, 0.9971, 0.7695], ["O", 0.8317, 0.4765, 0.6726], ["Si", 0.1619, 0.6763, 0.6449], ["O", 0.7786, 0.4632, 0.9177], ["O", 0.9398, 0.7555, 0.8383], ["O", 0.709, 0.0598, 0.6728], ["Si", 0.6295, 0.0788, 0.9438], ["O", 0.9951, 0.3817, 0.6686], ["Si", 0.8104, 0.0307, 0.6952], ["O", 0.3284, 0.0087, 0.6886], ["O", 0.8361, 0.649, 0.964], ["Si", 0.1217, 0.1737, 0.9428], ["Si", 0.7625, 0.0561, 0.7602], ["O", 0.3758, 0.683, 0.9612], ["O", 0.2605, 0.2867, 0.7729], ["O", 0.604, 0.9406, 0.9246], ["Si", 0.5347, 0.7849, 0.9408], ["O", 0.827, 0.2304, 0.7618], ["Si", 0.7967, 0.7579, 0.8513], ["O", 0.3215, 0.1651, 0.6282], ["O", 0.434, 0.2899, 0.7336], ["O", 0.4581, 0.5639, 0.8558], ["Hf", 0.3497, 0.473, 0.9271], ["O", 0.1858, 0.8113, 0.8588], ["Si", 0.2729, 0.9274, 0.8845], ["O", 0.501, 0.9969, 0.968], ["O", 0.6585, 0.8144, 0.9649], ["O", 0.8487, 0.231, 0.6301], ["O", 0.1866, 0.8551, 0.9642], ["O", 0.7977, 0.6771, 0.7705], ["Si", 0.169, 0.8318, 0.9297], ["O", 0.0625, 0.8148, 0.762], ["Si", 0.3209, 0.4665, 0.7749], ["O", 0.2728, 0.6204, 0.8306], ["O", 0.3021, 0.2382, 0.6774], ["O", 0.9439, 0.546, 0.8691], ["O", 0.4392, 0.5613, 0.8001], ["O", 0.9749, 0.1653, 0.6973], ["O", 0.5025, 0.334, 0.8481], ["O", 0.1771, 0.0916, 0.725], ["O", 0.5061, 0.0045, 0.6313], ["O", 0.4508, 0.8498, 0.6799], ["O", 0.6625, 0.353, 0.9677], ["O", 0.7068, 0.6055, 0.8683], ["Si", 0.6185, 0.9964, 0.8188], ["Si", 0.9142, 0.6586, 0.7526], ["Si", 0.8808, 0.3769, 0.7433], ["O", 0.2356, 0.42, 0.694], ["O", 0.4028, 0.5344, 0.7445], ["O", 0.2778, 0.2431, 0.9265], ["Si", 0.1891, 0.6239, 0.8016], ["O", 0.1631, 0.9506, 0.9071], ["Hf", 0.4218, 0.4376, 0.7106], ["O", 0.3652, 0.1643, 0.9675], ["O", 0.0075, 0.5338, 0.6296], ["O", 0.0442, 0.6102, 0.816], ["O", 0.3063, 0.0475, 0.7679], ["O", 0.4907, 0.4242, 0.9017], ["O", 0.2928, 0.6571, 0.6308], ["O", 0.6925, 0.2933, 0.8701], ["Si", 0.4375, 0.651, 0.829], ["Si", 0.8303, 0.4091, 0.8884], ["O", 0.1812, 0.3168, 0.6312], ["O", 0.0121, 0.2052, 0.8643], ["Si", 0.0303, 0.2811, 0.8955], ["O", 0.0246, 0.68, 0.9239], ["O", 0.888, 0.649, 0.7177], ["O", 0.4817, 0.4696, 0.9627], ["O", 0.7297, 0.7692, 0.8203], ["Hf", 0.8975, 0.8648, 0.7935], ["O", 0.7259, 0.0026, 0.7262], ["Si", 0.9126, 0.0549, 0.8471], ["O", 0.4589, 0.4518, 0.6341], ["Si", 0.5382, 0.201, 0.8538], ["O", 0.1853, 0.4977, 0.7806], ["O", 0.583, 0.1726, 0.924], ["O", 0.6274, 0.992, 0.7832], ["O", 0.0408, 0.0318, 0.9637], ["O", 0.9689, 0.4922, 0.9639], ["O", 0.0751, 0.9443, 0.6751], ["Si", 0.3132, 0.8517, 0.6951], ["O", 0.2702, 0.7823, 0.7851], ["O", 0.3065, 0.8413, 0.911], ["O", 0.7837, 0.1529, 0.9625], ["O", 0.0033, 0.0292, 0.8223], ["O", 0.6286, 0.8476, 0.6339], ["Si", 0.3141, 0.2978, 0.6439], ["O", 0.1757, 0.7107, 0.679], ["Si", 0.8607, 0.3759, 0.6494], ["Si", 0.5366, 0.4777, 0.8678], ["O", 0.0026, 0.1585, 0.9197], ["O", 0.8595, 0.7354, 0.6361], ["O", 0.2884, 0.8353, 0.7301], ["O", 0.8174, 0.8942, 0.6798], ["O", 0.4031, 0.079, 0.873], ["Si", 0.2156, 0.0681, 0.6918], ["O", 0.6211, 0.5097, 0.6964], ["O", 0.5546, 0.105, 0.8278], ["O", 0.1869, 0.4238, 0.901], ["O", 0.5, 0.6691, 0.9159], ["O", 0.9085, 0.3254, 0.9007], ["Si", 0.7652, 0.4985, 0.7019], ["O", 0.778, 0.0684, 0.8333], ["O", 0.5232, 0.8289, 0.8298], ["O", 0.9366, 0.5243, 0.7625], ["O", 0.985, 0.0119, 0.6308], ["O", 0.8444, 0.9084, 0.8686], ["O", 0.0192, 0.4023, 0.7247], ["Hf", 0.5045, 0.295, 0.9377], ["Si", 0.8925, 0.562, 0.9435], ["Si", 0.2935, 0.1794, 0.752], ["O", 0.168, 0.3255, 0.9633], ["Si", 0.0328, 0.6777, 0.8469], ["O", 0.1665, 0.8162, 0.6293], ["Si", 0.0621, 0.3446, 0.696], ["Si", 0.9281, 0.888, 0.6561], ["O", 0.7484, 0.3676, 0.7236], ["Si", 0.2395, 0.8741, 0.761], ["Si", 0.5725, 0.9381, 0.6548]]}, "structure_after_r2scan": {"lattice_angstrom": [[9.228, 5.328, 0.0], [-9.228, 5.328, 0.0], [0.0, 0.0, 45.97]], "sites_fractional": [["Si", 0.0009, 0.5067, 0.5927], ["Si", 0.1663, 0.8344, 0.5942], ["Si", 0.9967, 0.0042, 0.5956], ["Si", 0.1668, 0.331, 0.596], ["Si", 0.3274, 0.6649, 0.5952], ["Si", 0.3314, 0.1637, 0.5932], ["Si", 0.4938, 0.4922, 0.599], ["Si", 0.6576, 0.8365, 0.5984], ["Si", 0.5013, 0.0027, 0.5959], ["Si", 0.6725, 0.3367, 0.5966], ["Si", 0.838, 0.6808, 0.6001], ["Si", 0.8339, 0.1777, 0.5964], ["C", 0.1662, 0.669, 0.5802], ["C", 0.3339, 0.9993, 0.582], ["C", 0.164, 0.1661, 0.5811], ["C", 0.3334, 0.5001, 0.5833], ["C", 0.4949, 0.8326, 0.5825], ["C", 0.5023, 0.3341, 0.5829], ["C", 0.6632, 0.6675, 0.5871], ["C", 0.828, 0.0032, 0.5839], ["C", 0.6656, 0.1686, 0.5818], ["C", 0.8341, 0.5097, 0.583], ["C", 0.0001, 0.8382, 0.5827], ["C", 0.0039, 0.3385, 0.5822], ["Si", 0.1667, 0.6669, 0.5402], ["Si", 0.3338, 0.9997, 0.541], ["Si", 0.1656, 0.1663, 0.5408], ["Si", 0.3337, 0.4999, 0.5418], ["Si", 0.4993, 0.8332, 0.5415], ["Si", 0.5012, 0.334, 0.5417], ["Si", 0.6658, 0.6663, 0.543], ["Si", 0.8315, 0.0005, 0.5421], ["Si", 0.6662, 0.1666, 0.5413], ["Si", 0.8331, 0.5026, 0.5417], ["Si", 0.9995, 0.8336, 0.5415], ["Si", 0.0011, 0.3339, 0.5411], ["C", 0.1667, 0.5, 0.5278], ["C", 0.3333, 0.8333, 0.5278], ["C", 0.1667, 1.0, 0.5278], ["C", 0.3333, 0.3333, 0.5278], ["C", 0.5, 0.6667, 0.5278], ["C", 0.5, 0.1667, 0.5278], ["C", 0.6667, 0.5, 0.5278], ["C", 0.8333, 0.8333, 0.5278], ["C", 0.6667, 1.0, 0.5278], ["C", 0.8333, 0.3333, 0.5278], ["C", 0.0, 0.6667, 0.5278], ["C", 0.0, 0.1667, 0.5278], ["Si", 0.1667, 0.5, 0.4866], ["Si", 0.3333, 0.8333, 0.4866], ["Si", 0.1667, 1.0, 0.4866], ["Si", 0.3333, 0.3333, 0.4866], ["Si", 0.5, 0.6667, 0.4866], ["Si", 0.5, 0.1667, 0.4866], ["Si", 0.6667, 0.5, 0.4866], ["Si", 0.8333, 0.8333, 0.4866], ["Si", 0.6667, 1.0, 0.4866], ["Si", 0.8333, 0.3333, 0.4866], ["Si", 0.0, 0.6667, 0.4866], ["Si", 0.0, 0.1667, 0.4866], ["C", 0.1667, 0.6667, 0.4729], ["C", 0.3333, 0.0, 0.4729], ["C", 0.1667, 0.1667, 0.4729], ["C", 0.3333, 0.5, 0.4729], ["C", 0.5, 0.8333, 0.4729], ["C", 0.5, 0.3333, 0.4729], ["C", 0.6667, 0.6667, 0.4729], ["C", 0.8333, 0.0, 0.4729], ["C", 0.6667, 0.1667, 0.4729], ["C", 0.8333, 0.5, 0.4729], ["C", 0.0, 0.8333, 0.4729], ["C", 0.0, 0.3333, 0.4729], ["Si", 0.1667, 0.6667, 0.4318], ["Si", 0.3333, 0.0, 0.4318], ["Si", 0.1667, 0.1667, 0.4318], ["Si", 0.3333, 0.5, 0.4318], ["Si", 0.5, 0.8333, 0.4318], ["Si", 0.5, 0.3333, 0.4318], ["Si", 0.6667, 0.6667, 0.4318], ["Si", 0.8333, 0.0, 0.4318], ["Si", 0.6667, 0.1667, 0.4318], ["Si", 0.8333, 0.5, 0.4318], ["Si", 0.0, 0.8333, 0.4318], ["Si", 0.0, 0.3333, 0.4318], ["C", 1.0, 0.5, 0.4182], ["C", 0.1667, 0.8333, 0.4182], ["C", 0.0, 0.0, 0.4182], ["C", 0.1667, 0.3333, 0.4182], ["C", 0.3333, 0.6667, 0.4182], ["C", 0.3333, 0.1667, 0.4182], ["C", 0.5, 0.5, 0.4182], ["C", 0.6667, 0.8333, 0.4182], ["C", 0.5, 1.0, 0.4182], ["C", 0.6667, 0.3333, 0.4182], ["C", 0.8333, 0.6667, 0.4182], ["C", 0.8333, 0.1667, 0.4182], ["Si", 1.0, 0.5, 0.377], ["Si", 0.1667, 0.8333, 0.377], ["Si", 0.0, 0.0, 0.377], ["Si", 0.1667, 0.3333, 0.377], ["Si", 0.3333, 0.6667, 0.377], ["Si", 0.3333, 0.1667, 0.377], ["Si", 0.5, 0.5, 0.377], ["Si", 0.6667, 0.8333, 0.377], ["Si", 0.5, 1.0, 0.377], ["Si", 0.6667, 0.3333, 0.377], ["Si", 0.8333, 0.6667, 0.377], ["Si", 0.8333, 0.1667, 0.377], ["C", 0.1667, 0.6667, 0.3633], ["C", 0.3333, 0.0, 0.3633], ["C", 0.1667, 0.1667, 0.3633], ["C", 0.3333, 0.5, 0.3633], ["C", 0.5, 0.8333, 0.3633], ["C", 0.5, 0.3333, 0.3633], ["C", 0.6667, 0.6667, 0.3633], ["C", 0.8333, 0.0, 0.3633], ["C", 0.6667, 0.1667, 0.3633], ["C", 0.8333, 0.5, 0.3633], ["C", 0.0, 0.8333, 0.3633], ["C", 0.0, 0.3333, 0.3633], ["H", 0.1667, 0.6667, 0.3401], ["H", 0.3333, 0.0, 0.3401], ["H", 0.1667, 0.1667, 0.3401], ["H", 0.3333, 0.5, 0.3401], ["H", 0.5, 0.8333, 0.3401], ["H", 0.5, 0.3333, 0.3401], ["H", 0.6667, 0.6667, 0.3401], ["H", 0.8333, 0.0, 0.3401], ["H", 0.6667, 0.1667, 0.3401], ["H", 0.8333, 0.5, 0.3401], ["H", 0.0, 0.8333, 0.3401], ["H", 0.0, 0.3333, 0.3401], ["Si", 0.9954, 0.496, 0.9994], ["Si", 0.1703, 0.8344, 0.9996], ["Si", 0.0073, 0.0027, 0.9996], ["Si", 0.1664, 0.3302, 0.9999], ["Si", 0.3417, 0.6692, 0.9981], ["Si", 0.3404, 0.1637, 0.0022], ["Si", 0.4971, 0.4909, 0.9988], ["Si", 0.667, 0.8273, 0.0003], ["Si", 0.4993, 0.9979, 0.003], ["Si", 0.666, 0.3351, 0.0024], ["Si", 0.8334, 0.6611, 0.9996], ["Si", 0.8224, 0.1612, 0.998], ["C", 0.1691, 0.6642, 0.0112], ["C", 0.3319, 0.9947, 0.0155], ["C", 0.1709, 0.1674, 0.0141], ["C", 0.3331, 0.499, 0.0121], ["C", 0.5024, 0.8309, 0.0144], ["C", 0.5, 0.3329, 0.0157], ["C", 0.666, 0.6603, 0.0128], ["C", 0.835, 0.9989, 0.0117], ["C", 0.6654, 0.1666, 0.0149], ["C", 0.8354, 0.4996, 0.0151], ["C", 0.0007, 0.8321, 0.0123], ["C", 0.9964, 0.3282, 0.0115], ["Si", 0.1675, 0.6663, 0.0538], ["Si", 0.3327, 0.9988, 0.0555], ["Si", 0.1676, 0.1671, 0.0549], ["Si", 0.3334, 0.5, 0.0541], ["Si", 0.5, 0.8322, 0.055], ["Si", 0.4999, 0.3338, 0.0555], ["Si", 0.6662, 0.6646, 0.0543], ["Si", 0.8336, 0.0001, 0.0539], ["Si", 0.6669, 0.1669, 0.0552], ["Si", 0.8337, 0.5002, 0.0552], ["Si", 0.0, 0.8331, 0.0542], ["Si", 0.9986, 0.3319, 0.0539], ["C", 0.1667, 0.5, 0.0683], ["C", 0.3333, 0.8333, 0.0683], ["C", 0.1667, 1.0, 0.0683], ["C", 0.3333, 0.3333, 0.0683], ["C", 0.5, 0.6667, 0.0683], ["C", 0.5, 0.1667, 0.0683], ["C", 0.6667, 0.5, 0.0683], ["C", 0.8333, 0.8333, 0.0683], ["C", 0.6667, 1.0, 0.0683], ["C", 0.8333, 0.3333, 0.0683], ["C", 0.0, 0.6667, 0.0683], ["C", 0.0, 0.1667, 0.0683], ["Si", 0.1667, 0.5, 0.1095], ["Si", 0.3333, 0.8333, 0.1095], ["Si", 0.1667, 1.0, 0.1095], ["Si", 0.3333, 0.3333, 0.1095], ["Si", 0.5, 0.6667, 0.1095], ["Si", 0.5, 0.1667, 0.1095], ["Si", 0.6667, 0.5, 0.1095], ["Si", 0.8333, 0.8333, 0.1095], ["Si", 0.6667, 1.0, 0.1095], ["Si", 0.8333, 0.3333, 0.1095], ["Si", 0.0, 0.6667, 0.1095], ["Si", 0.0, 0.1667, 0.1095], ["C", 0.1667, 0.6667, 0.1233], ["C", 0.3333, 0.0, 0.1233], ["C", 0.1667, 0.1667, 0.1233], ["C", 0.3333, 0.5, 0.1233], ["C", 0.5, 0.8333, 0.1233], ["C", 0.5, 0.3333, 0.1233], ["C", 0.6667, 0.6667, 0.1233], ["C", 0.8333, 0.0, 0.1233], ["C", 0.6667, 0.1667, 0.1233], ["C", 0.8333, 0.5, 0.1233], ["C", 0.0, 0.8333, 0.1233], ["C", 0.0, 0.3333, 0.1233], ["Si", 0.1667, 0.6667, 0.1643], ["Si", 0.3333, 0.0, 0.1643], ["Si", 0.1667, 0.1667, 0.1643], ["Si", 0.3333, 0.5, 0.1643], ["Si", 0.5, 0.8333, 0.1643], ["Si", 0.5, 0.3333, 0.1643], ["Si", 0.6667, 0.6667, 0.1643], ["Si", 0.8333, 0.0, 0.1643], ["Si", 0.6667, 0.1667, 0.1643], ["Si", 0.8333, 0.5, 0.1643], ["Si", 0.0, 0.8333, 0.1643], ["Si", 0.0, 0.3333, 0.1643], ["C", 1.0, 0.5, 0.1779], ["C", 0.1667, 0.8333, 0.1779], ["C", 0.0, 0.0, 0.1779], ["C", 0.1667, 0.3333, 0.1779], ["C", 0.3333, 0.6667, 0.1779], ["C", 0.3333, 0.1667, 0.1779], ["C", 0.5, 0.5, 0.1779], ["C", 0.6667, 0.8333, 0.1779], ["C", 0.5, 1.0, 0.1779], ["C", 0.6667, 0.3333, 0.1779], ["C", 0.8333, 0.6667, 0.1779], ["C", 0.8333, 0.1667, 0.1779], ["Si", 1.0, 0.5, 0.2191], ["Si", 0.1667, 0.8333, 0.2191], ["Si", 0.0, 0.0, 0.2191], ["Si", 0.1667, 0.3333, 0.2191], ["Si", 0.3333, 0.6667, 0.2191], ["Si", 0.3333, 0.1667, 0.2191], ["Si", 0.5, 0.5, 0.2191], ["Si", 0.6667, 0.8333, 0.2191], ["Si", 0.5, 1.0, 0.2191], ["Si", 0.6667, 0.3333, 0.2191], ["Si", 0.8333, 0.6667, 0.2191], ["Si", 0.8333, 0.1667, 0.2191], ["C", 0.1667, 0.6667, 0.2328], ["C", 0.3333, 0.0, 0.2328], ["C", 0.1667, 0.1667, 0.2328], ["C", 0.3333, 0.5, 0.2328], ["C", 0.5, 0.8333, 0.2328], ["C", 0.5, 0.3333, 0.2328], ["C", 0.6667, 0.6667, 0.2328], ["C", 0.8333, 0.0, 0.2328], ["C", 0.6667, 0.1667, 0.2328], ["C", 0.8333, 0.5, 0.2328], ["C", 0.0, 0.8333, 0.2328], ["C", 0.0, 0.3333, 0.2328], ["H", 0.1667, 0.6667, 0.2561], ["H", 0.3333, 0.0, 0.2561], ["H", 0.1667, 0.1667, 0.2561], ["H", 0.3333, 0.5, 0.2561], ["H", 0.5, 0.8333, 0.2561], ["H", 0.5, 0.3333, 0.2561], ["H", 0.6667, 0.6667, 0.2561], ["H", 0.8333, 0.0, 0.2561], ["H", 0.6667, 0.1667, 0.2561], ["H", 0.8333, 0.5, 0.2561], ["H", 0.0, 0.8333, 0.2561], ["H", 0.0, 0.3333, 0.2561], ["O", 0.71, 0.348, 0.6308], ["O", 0.8687, 0.9746, 0.7698], ["O", 0.8321, 0.4644, 0.6734], ["Si", 0.1621, 0.6715, 0.6446], ["O", 0.7829, 0.454, 0.9176], ["O", 0.9434, 0.7389, 0.8388], ["O", 0.7105, 0.0512, 0.6732], ["Si", 0.6293, 0.0723, 0.9439], ["O", 0.9967, 0.3728, 0.6686], ["Si", 0.8127, 0.0193, 0.6949], ["O", 0.3284, 0.9966, 0.689], ["O", 0.8368, 0.6452, 0.964], ["Si", 0.122, 0.167, 0.9434], ["Si", 0.7663, 0.0381, 0.7602], ["O", 0.3748, 0.6803, 0.9616], ["O", 0.2636, 0.2678, 0.7734], ["O", 0.6028, 0.9339, 0.9247], ["Si", 0.5325, 0.7782, 0.941], ["O", 0.8357, 0.2128, 0.7619], ["Si", 0.8005, 0.7416, 0.8519], ["O", 0.3211, 0.1603, 0.6284], ["O", 0.4338, 0.2713, 0.7333], ["O", 0.4637, 0.5511, 0.8558], ["Hf", 0.3491, 0.4649, 0.927], ["O", 0.1906, 0.7968, 0.8591], ["Si", 0.2778, 0.9138, 0.8847], ["O", 0.5009, 0.9923, 0.968], ["O", 0.6565, 0.8097, 0.9652], ["O", 0.8475, 0.2234, 0.6302], ["O", 0.1854, 0.8493, 0.9642], ["O", 0.8015, 0.6535, 0.7727], ["Si", 0.1698, 0.824, 0.9299], ["O", 0.0658, 0.7948, 0.7627], ["Si", 0.3226, 0.4473, 0.7753], ["O", 0.2782, 0.6043, 0.8307], ["O", 0.3021, 0.2256, 0.6777], ["O", 0.9507, 0.5312, 0.8695], ["O", 0.4428, 0.5434, 0.8], ["O", 0.9776, 0.1537, 0.6965], ["O", 0.5039, 0.318, 0.8488], ["O", 0.1762, 0.0753, 0.7252], ["O", 0.5081, 0.0004, 0.6317], ["O", 0.4529, 0.8412, 0.6798], ["O", 0.6641, 0.3525, 0.9676], ["O", 0.7106, 0.5888, 0.8687], ["Si", 0.6229, 0.9818, 0.8187], ["Si", 0.9173, 0.6378, 0.754], ["Si", 0.8861, 0.3589, 0.7436], ["O", 0.2388, 0.4082, 0.693], ["O", 0.4017, 0.5132, 0.7446], ["O", 0.2779, 0.2354, 0.9271], ["Si", 0.1935, 0.6067, 0.8018], ["O", 0.1706, 0.9439, 0.9066], ["Hf", 0.4231, 0.4202, 0.7104], ["O", 0.3672, 0.1596, 0.968], ["O", 0.0078, 0.5278, 0.6299], ["O", 0.0503, 0.5958, 0.8164], ["O", 0.3081, 0.0292, 0.7677], ["O", 0.492, 0.415, 0.902], ["O", 0.2941, 0.655, 0.6307], ["O", 0.697, 0.282, 0.8701], ["Si", 0.4433, 0.6362, 0.8286], ["Si", 0.8337, 0.3967, 0.8888], ["O", 0.1808, 0.3107, 0.6314], ["O", 0.0144, 0.1892, 0.8644], ["Si", 0.0306, 0.2669, 0.8953], ["O", 0.0231, 0.6754, 0.9237], ["O", 0.8897, 0.6309, 0.7193], ["O", 0.4786, 0.4638, 0.963], ["O", 0.732, 0.7518, 0.8211], ["Hf", 0.8995, 0.845, 0.7942], ["O", 0.7303, 0.9871, 0.7261], ["Si", 0.9157, 0.0381, 0.8473], ["O", 0.4578, 0.4458, 0.6346], ["Si", 0.5434, 0.187, 0.8539], ["O", 0.1878, 0.4788, 0.7811], ["O", 0.5831, 0.167, 0.9243], ["O", 0.6307, 0.9772, 0.783], ["O", 0.0416, 0.0264, 0.9643], ["O", 0.9707, 0.4901, 0.964], ["O", 0.0749, 0.9331, 0.675], ["Si", 0.3141, 0.8398, 0.695], ["O", 0.2753, 0.765, 0.785], ["O", 0.3064, 0.827, 0.9119], ["O", 0.783, 0.1476, 0.9627], ["O", 0.0059, 0.0101, 0.8227], ["O", 0.6301, 0.8426, 0.6339], ["Si", 0.313, 0.2917, 0.6444], ["O", 0.1757, 0.701, 0.6789], ["Si", 0.8626, 0.3687, 0.6493], ["Si", 0.5396, 0.4632, 0.8681], ["O", 0.0031, 0.1463, 0.9199], ["O", 0.8601, 0.7264, 0.6359], ["O", 0.2904, 0.8191, 0.7299], ["O", 0.8174, 0.8822, 0.6796], ["O", 0.411, 0.0622, 0.873], ["Si", 0.2151, 0.0553, 0.6918], ["O", 0.6242, 0.4945, 0.6979], ["O", 0.5618, 0.0924, 0.8278], ["O", 0.186, 0.4115, 0.9006], ["O", 0.4997, 0.6613, 0.9163], ["O", 0.907, 0.3083, 0.9011], ["Si", 0.7675, 0.4818, 0.7031], ["O", 0.7821, 0.0514, 0.8332], ["O", 0.527, 0.814, 0.8294], ["O", 0.9407, 0.5039, 0.7634], ["O", 0.984, 0.004, 0.6309], ["O", 0.8478, 0.8924, 0.869], ["O", 0.0249, 0.3882, 0.7246], ["Hf", 0.5041, 0.2887, 0.9383], ["Si", 0.8926, 0.5572, 0.9436], ["Si", 0.2947, 0.1611, 0.752], ["O", 0.1662, 0.3194, 0.9633], ["Si", 0.0382, 0.6627, 0.8473], ["O", 0.1647, 0.811, 0.6295], ["Si", 0.0652, 0.3334, 0.6952], ["Si", 0.9287, 0.8782, 0.6557], ["O", 0.7521, 0.3493, 0.7242], ["Si", 0.2425, 0.8558, 0.7611], ["Si", 0.5742, 0.9321, 0.6547]]}, "definitions": "The barrier for holes is the channel's valence edge less the insulator's, and that for electrons is the insulator's conduction edge less the channel's. By our own rule, the glass's valence edge passes over one filled level for every 20 anions, which in oxides usually puts it 0.2 to 0.7 eV under the highest, and with nitrogen can put it further. Its conduction edge passes over up to as many empty levels that are spread over fewer than ten atoms.", "run_times": ["r²SCAN and HSE06 on the channel's crystal (8 atoms): 8 s on 16 vCPUs (Intel Xeon).", "melt, quench and vibrations of the glass with PET-MAD, 6 runs (114 atoms): 2,569 to 2,647 s each on 4 vCPUs (AMD EPYC).", "r²SCAN relaxation of the glass in the DFT code, 6 runs (114 atoms): 123 to 323 s each on 16 vCPUs (AMD EPYC, Intel Xeon).", "levels of the glass in the DFT code, once with HSE06 and twice with dielectric-dependent PBE0, 6 runs (114 atoms): 223 to 369 s each on 16 vCPUs (AMD EPYC, Intel Xeon).", "melt and quench of the insulator on the channel with PET-MAD, 10 runs (288 atoms): 881 to 2,048 s each on 16 vCPUs (AMD EPYC, Intel Xeon).", "r²SCAN relaxation of the stack in the DFT code, 10 runs (384 atoms): 214 to 573 s each on 16 vCPUs (AMD EPYC, Intel Xeon)."]}